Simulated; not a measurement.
{"formula": "Rh3CuZn4", "space_group": "I4/mmm", "property": "optical response and colour of a metal", "method": {"name": "r²SCAN", "program": "dft", "known_error": "In our tests on 21 metals, its reflectance near 633 nm missed the measured one by 4 percentage points in the median, but by 19 to 28 in copper, TiN and AuAl₂, and in an earlier test by 38 in VN."}, "notes": ["The spectrum is that of independent particles, without local fields or spin–orbit coupling. The free electrons' damping isn't calculated, but taken as 0.1 eV. The transitions between bands are smeared by 0.1 eV, and their lifetimes, which would smooth peaks and dips, are left out.", "A reflectance is a flat surface's at normal incidence, and the colour is that of its mirror reflection in daylight. They and ε are means over polarisations. The film is free-standing and has that mean ε, and the sunlight is AM1.5G. The sphere is far smaller than the wavelength, and a value for a range is a mean over photon energy.", "The lowest plasmon is taken as the first energy at which ε₁ rises through zero with an ε₂ under 2, or under 5 if that zero is sharp. The strongest peak of energy loss can lie far higher. Over 8 eV ε₁ often grazes zero, so the plasmon can be many eV wide, and another zero could have counted. Its energy hasn't been tested against measurement."], "values": {"unscreened_plasma_energy_of_free_electrons_eV": 5.41, "least_unscreened_plasma_energy_over_polarisations_eV": 4.91, "polarisation_of_plasmon_and_onset": "across c", "lowest_plasmon_eV": 13.44, "interband_onset_eV": null, "reflectance_percent": {"450 nm": 50, "550 nm": 57, "633 nm": 58, "650 nm": 59}, "permittivity_at_633_nm": {"ε1": -4.9, "ε2": 19}, "interband_ε2": {"0.5 eV": 27, "0.75 eV": 24, "1 eV": 29, "1.25 eV": 28, "1.5 eV": 26, "2 eV": 18, "3 eV": 10, "5 eV": 6.6}, "plasmonic_quality_−ε1/ε2_at_633_nm": 0.26, "colour_CIELAB": {"L*": 80, "a*": -1, "b*": 6, "C*": 6}, "sunlight_absorbed_by_an_opaque_piece_percent": 40, "daylight_through_a_10_nm_film_percent": 27, "width_of_hyperbolic_range_eV": 0.0, "absorption_of_a_small_sphere_in_water_um2_per_um3": {"400 to 700 nm": 20, "700 to 1350 nm": 5.4}, "mean_interband_ε2_from_800_to_2500_nm": 27}, "structure": {"cell": {"a": 4.206, "c": 11.84}, "sites": [["Rh", "2a", 0, 0, 0], ["Rh", "4e", 0, 0, 0.2516], ["Cu", "2b", 0, 0, 0.5], ["Zn", "8g", 0, 0.5, 0.1254]], "relaxed_in": "r²SCAN", "starting_structure": "a calculated one from the Alexandria database"}, "ground_state": {"method": "r²SCAN", "program": "dft", "energy_above_hull_meV_per_atom": 0, "magnetic_order": "none"}, "notes_on_the_results": {"notes": ["The free electrons' plasma energy is 5.41 eV (5.6 across c and 4.9 along c). The plasmon is given for light polarised across c, where the crystal conducts best. That polarisation's ε₁ first rises through zero at 3.96 eV, but with an ε₂ of 6.6 that is too damped to count as a plasmon. The lowest zero that is sharp, or has little loss, is the plasmon at 13.44 eV.", "Up to 8 eV, the mean ε₂ of the transitions between bands has local peaks of 29 at 1.1 eV and 9.0 at 5.3 eV. For light polarised across c, the ε₂ of the transitions between bands is already over 1 at 0.3 eV, the lowest energy that is looked at, so no onset is given. A clear window, in which it stays under 1 just above the plasmon, is looked for only where the plasmon lies under 5 eV.", "At 633 nm, depending on the polarisation, it reflects 61% across c and 54% along c, a contrast of 7 points.", "Between 0.5 and 5 eV, a small sphere of it in water absorbs with its most prominent peak at 4.36 eV, where its cross-section for each volume is 54 μm² per μm³ and ε is −0.12 + 6.0i for the polarisation that absorbs most. The sphere's plasmon needs ε₁ near −3.5 and a small ε₂.", "From 5.32 eV to 5.81 eV, ε₁ is negative for one polarisation and positive for another, and that is the widest of several such stretches. But to count as hyperbolic it has to be larger in size than ε₂ in both, and no such range is 0.05 eV wide. Within that stretch it comes nearest at 5.37 eV, where ε is 0.62 + 7.4i across c and −1.0 + 11i along c."]}, "run_times": {"this_property": ["r²SCAN single point with independent-particle optics (8 atoms, 576 k-points, 111 bands, k·p interpolation between the k-points): 1.8 min on 4 vCPUs (AMD EPYC)."]}}